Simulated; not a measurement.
{"formula": "V2GeC", "space_group": "P6_3/mmc", "property": "the optical frequencies, with the atoms that move in each", "method": {"name": "lattice dynamics at Γ, starting from the crystal as relaxed in vdW-DF3-opt2", "program": "VASP 6.6.1", "run_in": "vdW-DF3-opt2", "as_run": ["VASP calculated the vibrations at Γ from displacements in vdW-DF3-opt2, for the relaxed crystal."], "in_general": "The harmonic frequencies at the zone centre of the primitive cell are calculated in the ground state's own method and magnetic order, for a metal or an insulator. They leave out the longitudinal shift, anharmonicity and the rest of the zone, so they can't show that a crystal is stable. Against 15 or more crystals' measurements, r²SCAN's and HSE06's highest frequency was typically 2 or 3% off, more if soft. Our DFT code gives the force constants, or VASP the forces on displaced atoms, from which our own scripts take them. The scripts impose the crystal's symmetry and the acoustic sum rule, and find the modes."}, "notes": ["VASP calculated the vibrations at Γ from displacements in vdW-DF3-opt2, for the relaxed crystal."], "structure": {"cell": {"a": 2.993, "c": 12.089}, "sites": [["V", "4f", "1/3", "2/3", 0.5883], ["Ge", "2c", "1/3", "2/3", 0.25], ["C", "2a", 0, 0, 0]], "relaxed_in": "vdW-DF3-opt2", "starting_structure": "a calculated one from the Materials Project"}, "values": {"lowest_optical_vibration_at_Γ_in_cm⁻¹": 116, "highest_vibration_at_Γ_without_the_longitudinal_shift_in_cm⁻¹": 683}, "notes_on_the_results": {"notes": ["Optical vibrations at Γ in cm⁻¹, each with the element that has the largest share of its kinetic energy: 116 (×2, 97% Ge), 119 (×2, 90% V), 157 (×2, 61% Ge), 161 (91% V), 194 (89% Ge), 259 (×2, 97% V), 262 (×2, 100% V), 283 (61% Ge), 319 (100% V), 354 (89% V), 635 (91% C), 636 (90% C), 679 (×2, 90% C), 683 (×2, 90% C).", "Each element's frequency in cm⁻¹, if one of its atoms moved in every primitive cell, all in step, with the other atoms held, as a root mean square over sites and directions: V 265, Ge 162 and C 634. That leaves out the forces between an atom and its own copies, the nearest 3.0 Å away, so an atom that moved alone could be far faster. The root mean square of all the frequencies at Γ, with the three acoustic ones as zero, is 377 cm⁻¹."]}, "run_times": {"this_calculation": ["VASP, vdW-DF3-opt2 forces in one displaced cell for Γ phonons, 5 runs (8 atoms, 1,156 k-points): 2.8 to 9.5 min each on 16 vCPUs (AMD EPYC), summing to 31 min."]}}